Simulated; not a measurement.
{"material": "amorphous Hf₅₉Ti₂₄Ta₁₇ oxide", "nominal_atomic_percent": {"Hf": 19.12, "O": 67.59, "Ta": 5.51, "Ti": 7.78}, "how_its_cells_were_made": "The learned potential PET-MAD-S 1.6 cooled 6 melts of about 101 atoms (starting temperature 4000 to 4400 K) at 87 to 97 K/ps, with its pressure corrected to DFT's, to 45% of their starting temperature, and then to 300 K in a few ps. VASP, in r²SCAN+rVV10 without spin, then relaxed each glass's atoms and volume at 0 K. Springs kept the hot anions from pairing. So fast a quench leaves more disorder than a real glass has, and the composition may really crystallise or unmix.", "cell": "Number 2 of 6. One cell's values scatter about the glass's.", "atoms_in_the_cell": {"Hf": 19, "O": 67, "Ta": 6, "Ti": 7}, "structure": {"method": "A learned potential's quench, last relaxed in r²SCAN+rVV10 by our DFT code.", "cubic_cell_side_angstrom": 10.669, "positions_angstrom": {"Hf": [[8.03, 6.79, 7.34], [4.89, 6.09, 7.31], [5.66, 6.65, 4.18], [9.32, 10.12, 2.27], [2.28, 6.37, 9.37], [5.73, 2.12, 6.28], [3.78, 2.6, 0.68], [8.92, 2.53, 0.84], [10.11, 9.01, 10.13], [10.64, 5.51, 4.96], [5.63, 9.68, 7.39], [6.38, 1.56, 9.29], [0.76, 4.8, 1.61], [2.88, 3.16, 4.36], [6.21, 0.1, 1.57], [6.82, 8.29, 10.15], [1.22, 8.18, 2.78], [0.77, 1.49, 9.96], [1.91, 9.39, 7.87]], "O": [[1.44, 6.88, 4.46], [9.86, 2.93, 9.77], [2.46, 8.86, 1.41], [7.49, 7.6, 3.78], [7.92, 9.31, 0.89], [4.93, 0.97, 7.79], [9.35, 6.61, 5.91], [0.73, 10.3, 2.76], [6.11, 0.05, 5.62], [0.65, 5.22, 10.08], [9.18, 4.18, 4.21], [0.53, 10.38, 9.03], [2.25, 0.75, 0.68], [5.04, 4.42, 1.15], [1.1, 8.2, 6.56], [4.99, 3.04, 9.58], [0.5, 2.64, 1.2], [1.19, 1.83, 4.31], [9.25, 5.39, 8.26], [3.72, 9.41, 6.46], [9.99, 0.37, 0.42], [2.41, 2.86, 6.37], [10.09, 6.18, 3.0], [4.78, 0.8, 0.08], [7.45, 1.19, 0.41], [5.34, 9.09, 0.68], [6.66, 6.4, 0.15], [6.76, 2.68, 4.57], [2.56, 2.5, 9.54], [5.44, 2.07, 2.04], [2.67, 9.07, 4.21], [2.87, 2.21, 2.55], [5.49, 8.7, 4.52], [4.07, 1.41, 4.93], [1.78, 6.51, 1.74], [7.18, 2.2, 7.61], [9.38, 9.34, 4.16], [9.4, 4.59, 1.2], [7.39, 10.61, 3.21], [9.53, 1.5, 2.73], [9.44, 1.69, 5.53], [7.78, 3.26, 2.4], [0.48, 2.26, 8.06], [4.72, 3.84, 6.85], [6.52, 6.26, 6.02], [4.32, 6.9, 2.74], [7.53, 8.81, 6.58], [10.35, 8.46, 1.38], [4.02, 6.47, 5.5], [7.39, 3.52, 10.28], [1.31, 0.25, 6.61], [4.42, 10.42, 2.65], [3.72, 6.93, 10.65], [1.02, 7.98, 9.38], [4.53, 4.22, 3.93], [5.8, 7.78, 8.27], [2.63, 4.32, 0.92], [6.64, 5.37, 8.32], [8.62, 8.04, 9.13], [6.73, 5.36, 3.01], [3.41, 9.58, 9.25], [6.63, 10.15, 9.07], [3.08, 7.23, 7.71], [1.89, 4.76, 8.04], [0.05, 4.06, 6.41], [1.37, 4.35, 3.6], [4.1, 5.14, 8.99]], "Ta": [[4.23, 10.2, 4.5], [0.61, 1.88, 6.19], [6.08, 4.77, 10.02], [7.58, 9.2, 4.7], [3.56, 9.88, 0.39], [10.61, 4.24, 8.49]], "Ti": [[1.16, 1.36, 2.48], [3.66, 5.94, 1.44], [3.28, 3.5, 8.09], [2.59, 7.73, 5.66], [5.93, 3.57, 2.9], [8.56, 2.42, 4.14], [8.55, 5.18, 2.71]]}}, "density": {"method": "The volume that VASP's r²SCAN+rVV10 gave after the learned potential's quench.", "known_error": "It was 4% from the measured density (root mean square) in 45 oxide glasses and dense films.", "g_per_cm3": 8.05}, "thermal_conductivity": {"method": "Calculated by the harmonic theory of Allen and Feldman, in r²SCAN+rVV10 without spin, by our plane-wave PAW DFT code. That relaxed the cell's atoms again at its volume, to 0.003 eV/Å, and found its force constants by perturbation theory, at 500 eV and Γ. They were interpolated to 4×4×4 wavevectors, with the long-ranged forces of the Born charges. A mode's diffusivity sums its couplings to the others by the heat flux, and we gave that sum's delta function a Gaussian's standard deviation of 1.2 meV, which is four spacings of the lower half of the modes. The modes have Bose–Einstein statistics, and the structure is frozen at every temperature. Anharmonicity, the long free paths of sound waves, any electrons' heat and a film's interfaces are left out.", "known_error": "It usually reads low, and it failed its check on films. For about 55 bulk oxide glasses at room temperature, it gave a median 0.8 of the measured value, and 0.65 to 1.1 for eight in ten. About a quarter of those were measured as diffusivities, which we multiplied by our own heat capacities. For 19 oxide and nitride films the median was 0.8 too, but that range was 0.5 to 1.6, and it predicted the changes between one laboratory's films no better than assuming none. In–Zn and In–Ga–Zn oxides read 0.45 to 0.75, and no oxide of Hf or Zr could be checked. Other temperatures are nearly unchecked, and the cold values can be much lower still, as Si₃N₄'s was at 100 K.", "at_300_k_w_per_m_k": 0.81, "along_x_y_and_z_at_300_k_w_per_m_k": [0.788, 0.793, 0.85], "by_temperature_w_per_m_k": {"100 K": 0.378, "150 K": 0.533, "200 K": 0.653, "250 K": 0.744, "300 K": 0.81, "400 K": 0.896, "500 K": 0.945, "600 K": 0.974}}, "dielectric_response": {"method": "Perturbation theory in r²SCAN+rVV10 by our DFT code, on a shifted 2×2×2 mesh, with the ions' part from the harmonic modes at Γ. One soft mode can dominate that part in a cell.", "known_error": "These weren't themselves checked against measurements. In 356 oxide cells both constants were a median 2% above those of a method in VASP, whose static constant erred by about 25% against measured oxides. That one was 1.6 to 1.8 times too high for five of nine films with much La or Zr, and only 0.4 to 0.6 of the four highest measured constants, those of Nb₂O₅, SrTa₂O₆, LaLuO₃ and a bismuth borate.", "electronic_dielectric_constant": 4.59, "static_dielectric_constant": 20.2, "mean_born_charges_e": {"Hf": 5.21, "O": -2.49, "Ta": 5.8, "Ti": 4.68}}, "run_times": ["r²SCAN+rVV10 relaxation, perturbation theory with a field and Allen–Feldman sums in our DFT code (99 atoms): 795 s on 16 vCPUs (AMD EPYC)."]}